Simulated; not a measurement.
{"material": "amorphous C₇₅H₁₅B₁₀ at 2.943 g/cm³", "nominal_atomic_percent": {"B": 10.0, "C": 75.0, "H": 15.0}, "how_its_cells_were_made": "Learned potentials (NEPs) cooled 6 melts of about 112 atoms (starting temperature 4000 K) at 35 to 140 K/ps, at the stated density. Of several coolings of each, the amorphous one of lowest energy was annealed by the learned potential PET-MAD. The amorphous ones were 6 from NEP89. VASP, in r²SCAN+rVV10 without spin, then relaxed each glass's atoms at 0 K. Springs hindered gas molecules from forming while it was hot. The density is an input. So fast a quench leaves far more dangling bonds than a real film has, and the composition may really crystallise or unmix.", "cell": "Number 2 of 5. One cell's values scatter about the glass's.", "atoms_in_the_cell": {"B": 11, "C": 84, "H": 17}, "structure": {"method": "A learned potential's quench, last relaxed in r²SCAN+rVV10 by our DFT code.", "cubic_cell_side_angstrom": 8.645, "positions_angstrom": {"B": [[2.75, 6.57, 4.59], [1.49, 3.89, 4.8], [1.8, 3.28, 2.4], [5.0, 4.48, 1.79], [6.91, 3.9, 6.77], [3.1, 0.91, 0.56], [0.44, 4.36, 1.5], [7.06, 6.66, 8.32], [3.81, 0.1, 3.36], [7.45, 7.54, 2.64], [4.38, 1.01, 5.14]], "C": [[6.54, 1.08, 2.11], [3.31, 3.76, 0.12], [5.9, 0.36, 5.85], [2.14, 6.99, 1.64], [6.95, 8.2, 0.19], [6.07, 1.6, 6.58], [0.19, 2.27, 3.14], [2.74, 5.61, 1.82], [6.52, 6.37, 4.17], [3.82, 1.65, 2.88], [7.68, 6.48, 6.86], [8.54, 3.98, 6.39], [8.19, 4.64, 3.72], [4.06, 5.99, 8.37], [4.9, 1.41, 3.8], [0.2, 2.19, 8.09], [6.46, 5.36, 0.36], [7.5, 8.63, 1.56], [5.63, 0.39, 0.03], [6.71, 2.66, 4.29], [0.74, 0.55, 4.88], [6.68, 0.21, 4.63], [5.01, 6.65, 2.02], [7.2, 5.18, 4.69], [2.73, 1.2, 7.76], [3.01, 2.82, 3.19], [0.33, 1.8, 0.73], [3.36, 7.27, 5.76], [6.41, 6.36, 2.63], [4.71, 6.78, 6.0], [4.56, 5.62, 6.96], [0.25, 3.02, 5.35], [0.51, 4.65, 8.61], [3.92, 5.63, 4.09], [4.82, 8.17, 7.85], [0.09, 1.22, 7.07], [4.08, 5.54, 2.59], [0.29, 7.64, 5.0], [5.32, 7.93, 6.63], [5.11, 6.5, 4.62], [1.52, 5.7, 8.33], [7.7, 5.15, 6.13], [1.63, 4.8, 2.48], [3.49, 3.52, 7.31], [0.19, 1.59, 5.78], [8.15, 3.13, 4.09], [0.62, 8.52, 7.37], [3.91, 4.46, 6.41], [3.18, 7.98, 1.01], [3.9, 4.28, 4.92], [0.46, 2.73, 1.79], [2.85, 3.19, 4.64], [0.32, 7.23, 6.54], [5.22, 0.63, 1.42], [2.67, 7.45, 7.04], [0.3, 0.41, 1.19], [1.01, 5.15, 3.88], [7.86, 4.64, 2.31], [6.43, 4.05, 8.19], [3.03, 1.94, 5.52], [3.09, 2.23, 6.93], [1.14, 0.25, 2.48], [5.82, 1.69, 7.92], [5.66, 2.98, 8.57], [2.18, 0.63, 5.43], [1.08, 6.82, 0.57], [6.36, 1.31, 3.64], [1.26, 7.43, 2.77], [5.09, 5.81, 0.72], [0.62, 1.05, 3.52], [6.31, 2.8, 5.8], [3.65, 7.41, 8.27], [2.9, 5.21, 0.3], [1.27, 6.74, 4.13], [4.57, 3.16, 0.94], [2.09, 0.16, 6.92], [7.45, 7.67, 4.25], [4.14, 1.72, 1.44], [0.71, 8.15, 0.11], [6.61, 5.0, 1.87], [4.42, 8.05, 2.01], [0.56, 3.56, 7.64], [3.26, 8.44, 4.83], [1.57, 6.38, 6.98]], "H": [[5.31, 3.23, 5.86], [3.69, 3.59, 2.83], [0.22, 7.04, 2.49], [6.36, 4.53, 4.65], [2.48, 3.11, 0.43], [1.78, 5.64, 6.21], [7.48, 0.08, 8.06], [4.91, 7.44, 4.14], [0.18, 6.44, 1.05], [4.81, 3.84, 4.54], [6.1, 3.33, 3.68], [6.93, 7.03, 6.3], [2.12, 0.66, 2.25], [5.59, 5.29, 7.08], [1.59, 3.44, 7.33], [6.79, 2.04, 1.65], [8.22, 5.13, 8.46]]}}, "density": {"method": "It's an input.", "g_per_cm3": 2.94}, "pressure": {"method": "The static pressure at that density, in r²SCAN+rVV10 by our DFT code.", "known_error": "It was within 1.5 GPa of VASP's in 19 films. It depends on the quench, and isn't a prediction of a deposited film's stress.", "caution": "Some of these results are doubtful; see the notes after them.", "gpa": 22.0, "notes_on_the_results": {"caution": ["At this density the quenched network is strongly compressed, so the values below aren't those of a film that is free of stress."]}}, "thermal_conductivity": {"method": "Calculated by the harmonic theory of Allen and Feldman, in r²SCAN+rVV10 without spin, by our plane-wave PAW DFT code. That relaxed the cell's atoms again at its volume, to 0.003 eV/Å, and found its force constants by perturbation theory, at 500 eV and the k-point (¼, ¼, ¼). They were interpolated to 4×4×4 wavevectors. The long-ranged forces of the Born charges are left out in this cell, where the filled and empty levels at that k-point, which may be a defect's, lie within 0.5 eV, and the levels there are smeared by 0.05 eV. A mode's diffusivity sums its couplings to the others by the heat flux, and we gave that sum's delta function a Gaussian's standard deviation of 2.9 meV, which is four spacings of the lower half of the modes. The modes have Bose–Einstein statistics, and the structure is frozen at every temperature. Anharmonicity, the long free paths of sound waves, any electrons' heat and a film's interfaces are left out.", "known_error": "It failed its check, and can read far too low. For 17 films of silicon nitride, silicon and carbon at room temperature, it gave a median 0.7 of the measured value, and 0.4 to 1.0 for eight in ten. It told them apart no better than one constant does. Hydrogenated silicon came out at a third of the measured value, and a bulk diamond-like carbon at under a tenth. Three carbon films read 0.8 to 1.5 at room temperature, and 0.4 to 0.9 at 100 K.", "cautions": ["Some of these results are doubtful; see the notes after them."], "at_300_k_w_per_m_k": 2.3, "along_x_y_and_z_at_300_k_w_per_m_k": [1.53, 2.44, 2.95], "by_temperature_w_per_m_k": {"100 K": 0.495, "150 K": 0.969, "200 K": 1.46, "250 K": 1.91, "300 K": 2.3, "400 K": 2.9, "500 K": 3.29, "600 K": 3.56}, "notes_on_the_results": {"cautions": ["In this cell, halving or doubling the Gaussian changes the value at 300 K by 16%.", "In this cell, halving or doubling the Gaussian changes the value at 100 K by 48%."]}}, "notes_on_the_results": {"remarks": ["One melt gave no relaxation. The relaxation stalled."]}, "run_times": ["r²SCAN+rVV10 relaxation, perturbation theory and Allen–Feldman sums in our DFT code (112 atoms): 333 s on 16 vCPUs (AMD EPYC)."]}